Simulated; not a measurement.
{"formula": "HfZrBi", "space_group": "P4/nmm", "property": "electric field gradients and quadrupole couplings", "method": {"name": "r²SCAN", "program": "dft", "known_error": "In our tests on 74 crystals, 83 quadrupole couplings of various elements lay typically 10% from the measured ones, and within 25% four times in five, though small ones can be far off."}, "notes": ["The gradients are for atoms at rest. Vzz is the tensor's principal value of largest size. A coupling is the size of eQVzz/h, for the isotope's tabulated quadrupole moment Q (Stone, IAEA, INDC(NDS)-0833, 2021, and for Bi arXiv:2503.19488). The gradients are calculated with harder PAW data than usual, which can change the gradients at elements other than Bi by about a tenth.", "Spin–orbit coupling is left out, which can move the gradients at and beside Hf and Bi. In our tests it moved some heavy elements' by next to nothing, and Bi's in Bi₂Se₃ by over half."], "caution": "Some of these results are doubtful; see the notes after them.", "structure": {"origin_choice": 2, "cell": {"a": 4.131, "c": 8.252}, "sites": [["Hf", "2a", 0.75, 0.25, 0], ["Zr", "2c", 0.25, 0.25, 0.3659], ["Bi", "2c", 0.25, 0.25, 0.7291]], "relaxed_in": "r²SCAN", "starting_structure": "a calculated one from the Alexandria database"}, "values": {"sites": {"Hf": {"Vzz_1e21_V_per_m2": 10.2, "asymmetry": 0.0, "isotope": "177Hf", "quadrupole_coupling_size_MHz": 833, "highest_NQR_line_MHz": 179}, "Zr": {"Vzz_1e21_V_per_m2": -7.47, "asymmetry": 0.0, "isotope": "91Zr", "quadrupole_coupling_size_MHz": 31.8, "highest_NQR_line_MHz": 9.54}, "Bi": {"Vzz_1e21_V_per_m2": -2.61, "asymmetry": 0.01, "Vzz_axis": "along c (towards a neighbouring Zr)", "isotope": "209Bi", "quadrupole_coupling_size_MHz": 26.6, "highest_NQR_line_MHz": 4.43}}}, "ground_state": {"method": "r²SCAN", "program": "dft", "energy_above_hull_meV_per_atom": 46, "magnetic_order": "none"}, "notes_on_the_results": {"notes": ["By Löwdin's projections, Bi's p orbital along the axis of Vzz holds 1.25 electrons, and the two across it 1.22 each on average. These counts move charge from anions to cations, so they compare only between sites with like neighbours, and to about 0.03 electron. In our tests an imbalance of under 0.2 electron followed the gradient poorly.", "At Hf and Zr, a coarser mesh of k-points may change the gradient by up to a quarter, or by 0.04 × 10²¹ V/m² where it is small.", "The remaining notes are on the crystal's structure and ground state.", "The crystal's relaxation began in space group Pmmn with 6 atoms in the primitive cell, and ended within 0.03 Å of the higher symmetry of space group P4/nmm."]}, "run_times": {"this_property": ["r²SCAN single point with electric field gradients (6 atoms, 2,744 k-points, 800 eV cutoff): 82 s on 16 vCPUs (Intel Xeon).", "r²SCAN single point with electric field gradients (6 atoms, 1,280 k-points, 800 eV cutoff): 97 s on 4 vCPUs (Intel Xeon).", "r²SCAN single point (6 atoms, 576 k-points): 31 s on 4 vCPUs (Intel Xeon).", "Together these used 30 vCPU-minutes."]}}